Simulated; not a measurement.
{"subject": "Diffusion of one Ta adatom at an A step (with a square microfacet) of Pt(111)", "series": ["Adatoms at an A step (with a square microfacet) of Pt(111), in which the adatom changes", "Ta adatoms at an A step (with a square microfacet) of metals' close-packed faces, in which the substrate's metal changes"], "substrate": "The cell has Pt₈₀ and one adatom, in 11.08 × 11.42 Å at 90°, and is 24.5 Å high. It was cut from the fcc crystal (a = 3.918 Å in PBEsol), with close-packed rows along x, and its lowest 40 atoms are held. The slab is the vicinal (3 2 2) face, whose straight steps have no kinks and lie only four or five rows apart. The clean slab was relaxed in each semilocal method, also from one random shake, which found nothing lower by over 0.02 eV. No other reconstruction was tried, whatever the real face does.", "method": {"PBEsol": "Plane-wave PAW in the DFT code, with a cutoff of 420 eV (the middle of a smooth one), 3 × 3 k-points centred on Γ, Gaussian smearing of 0.15 eV extrapolated to zero, and a dipole correction. Spin is collinear, with a free moment. Each site and saddle is converged to 0.03 eV/Å on DFT's own forces, and each saddle's DFT curvature along its path is negative or nearly zero, unless a doubt says otherwise. Forces had an SCF tolerance of 1e-6 eV an atom, which is looser than the default. Each energy had the default, and the program's search for lower electronic states. In a magnetic slab that search keeps the order of the slab's moments.", "r²SCAN+rVV10": "Converged in the same way at its own lattice constant (+0.2%), with a cutoff of 570 eV. PBEsol's points didn't give its barriers, so it had a search of its own, from those paths.", "RPBE": "Converged in the same way at its own lattice constant (+1.9%), with a cutoff of 420 eV. It had a search of its own, from PBEsol's paths. Its search took in a site that another search had found, and that proved lower in this method.", "search": "The learned potential PET-MAD-S v1.6.0 and then PET-OMAD-S v1.0.0, corrected to this case's 38 PBEsol points, proposed the structures. From 20 unlike places it found 5 sites and traced 3 paths between sites, and 2 exchanges with one surface atom, of which DFT followed the lowest if it came within about 0.6 eV of the hops. Every energy here is DFT's, but which sites a saddle joins, and the stability of each point in other directions, rest on that corrected potential.", "left_out": "The energies have no zero-point or thermal part, and no spin–orbit coupling. The cell is neutral, and the surface has no defects but those named."}, "known_errors": ["Against 5 measured barriers along steps, r²SCAN+rVV10's median error is 35% (0.27 eV), and against 10 measured Ehrlich–Schwoebel barriers it is 0.15 eV (120% of their mean size), with 0.68 eV the worst. PBEsol's are 39% and 136%, and RPBE's 30% and 98%. Always guessing the median measured value would err by 18% and 0.05 eV (44%), so both miss our marks. It was noticed afterwards that one measured descent probably counts from a trap at the step's brink. Counted so, r²SCAN+rVV10's median error falls to 0.10 eV (85%), which still misses. Real steps have kinks, at which descent can be easier. On flat faces, mostly of metals, r²SCAN+rVV10's barriers have a median error of 26% against 87 measurements, which misses our mark of 20%.", "Against 26 measured adsorption energies of metal atoms, nearly all on metals, r²SCAN+rVV10's median error is 26% (0.53 eV; always guessing the measured median gives 15%), and it binds too strongly in 21. That misses our mark of 10%.", "A harder search from other starts, begun on another potential, was made for 7 random cases of this sort (1 slower one had not ended, and may do worse). It changed none of 27 barriers by over 0.03 eV, and 1 more had a value in only one of the searches. Rearranged structures are only met by chance, and it met one over 0.1 eV below the usual search's lowest in none of those cases.", "In 4 random cases at steps, one more layer with a finer k-mesh and more vacuum changed barriers by a mean of 0.02 eV (4% of their mean size) and at most 0.05 eV, and adsorption energies by a mean of 0.01 eV (1% or less of their mean size) and at most 0.01 eV. It changed one case's Ehrlich–Schwoebel barriers by more, from +0.09 to -0.06 eV by a hop, and from -0.07 to -0.16 by exchange. Wider terraces weren't tried. "], "meanings": "An adsorption energy is from the clean slab and the free atom, and is negative where the atom binds. The terrace's hop runs along the step, between the first and second rows behind the edge's own. A barrier for descending counts from the lowest site at the brink, or from the terrace's if the brink has none. An Ehrlich–Schwoebel barrier is the descent's saddle less that of the terrace's hop. In an exchange the adatom takes the place of an atom of the edge, and pushes it out to the step's foot. Exchange on the terrace and along the foot isn't covered, though on some (100) faces it is the terrace's easier move.", "doubts": ["Some of these results are doubtful; see the notes after them."], "energies_eV": {"barrier for hopping along the step's foot": {"PBEsol": 1.065, "r²SCAN+rVV10": 1.014, "RPBE": 0.949}, "barrier for descending by a hop": {"PBEsol": 1.423, "r²SCAN+rVV10": 1.367, "RPBE": 1.326}, "Ehrlich–Schwoebel barrier, by a hop": {"PBEsol": 1.106, "r²SCAN+rVV10": 1.148, "RPBE": 1.093}, "barrier for descending by exchange": {"PBEsol": 0.029, "r²SCAN+rVV10": 0.005, "RPBE": 0.012}, "Ehrlich–Schwoebel barrier, by exchange": {"PBEsol": -0.289, "r²SCAN+rVV10": -0.214, "RPBE": -0.221}, "energy at the step's foot, from the terrace": {"PBEsol": -1.766}, "adsorption energy at the step's foot": {"PBEsol": -10.366, "r²SCAN+rVV10": -9.852, "RPBE": -8.811}, "adsorption energy in the rearranged structure": {"PBEsol": -10.925}}, "agreement_between_methods": ["The barrier for hopping along the step's foot spans 0.116 eV among these 3 methods, or 11% of their mean size.", "The adsorption energy at the step's foot spans 1.555 eV among these 3 methods, or 16% of their mean size.", "Of descent by a hop and descent by exchange, descent by exchange is lower in PBEsol, r²SCAN+rVV10 and RPBE.", "They agree on the sign of each energy that more than one of them gives."], "rates_per_second": {"about": "At 25, 100, 250 and 400 °C, for crossing one copy of that saddle from the site that its barrier counts from, by transition-state theory with no tunnelling or recrossing. Every method takes PBEsol's prefactors, which treat the adatom alone, on a held slab, as a quantum harmonic oscillator. The prefactors haven't been checked against measurements, and an error of 0.1 eV in a barrier changes a rate 49-fold at 25 °C and 5.6-fold at 400 °C.", "hopping on the terrace": {"prefactor": "3.1e12, 3.1e12, 3.1e12, 3.1e12 (from vibrations of 3.6, 3.7 and 5.9 THz at the site, and 4.5 and 5.7 THz across the saddle)", "note": "The barrier is under 3 kT from 250 °C in r²SCAN+rVV10 and RPBE, and from 400 °C in PBEsol. The motion is then no longer by separate hops, and the rate is only a scale.", "PBEsol": "1.3e10, 4.0e10, 1.4e11, 2.8e11", "r²SCAN+rVV10": "2.2e10, 5.8e10, 1.8e11, 3.4e11", "RPBE": "4.5e10, 1.1e11, 2.8e11, 4.8e11", "fastest_over_slowest": "3.3, 2.6, 2, 1.7"}, "hopping along the step's foot": {"prefactor": "3.5e12, 3.5e12, 3.4e12, 3.4e12 (from vibrations of 3.6, 3.6 and 5.0 THz at the site, and 3.5 and 5.4 THz across the saddle)", "PBEsol": "3.4e-6, 1.4e-2, 1.9e2, 3.7e4", "r²SCAN+rVV10": "2.5e-5, 7.0e-2, 5.9e2, 8.8e4", "RPBE": "3.2e-4, 5.3e-1, 2.5e3, 2.7e5", "fastest_over_slowest": "91, 37, 13, 7.4"}, "descending by a hop": {"prefactor": "3.0e12, 3.0e12, 3.0e12, 3.0e12 (from vibrations of 3.5, 3.7 and 5.6 THz at the site, and 4.6 and 5.3 THz across the saddle)", "PBEsol": "2.7e-12, 1.8e-7, 5.8e-2, 6.6e1", "r²SCAN+rVV10": "2.3e-11, 1.0e-6, 2.0e-1, 1.7e2", "RPBE": "1.2e-10, 3.7e-6, 5.0e-1, 3.5e2", "fastest_over_slowest": "44, 20, 8.6, 5.3"}, "descending by exchange": {"prefactor": "3.1e12, 3.1e12, 3.1e12, 3.1e12 (assumed to be that for hopping on the terrace, so these rates may be tenfold off or more)", "note": "The barrier is under 3 kT from 25 °C in PBEsol, r²SCAN+rVV10 and RPBE. The motion is then no longer by separate hops, and the rate is only a scale.", "PBEsol": "1.0e12, 1.3e12, 1.6e12, 1.9e12", "r²SCAN+rVV10": "2.6e12, 2.7e12, 2.8e12, 2.9e12", "RPBE": "2.0e12, 2.2e12, 2.4e12, 2.5e12", "fastest_over_slowest": "2.5, 2.1, 1.7, 1.5"}}, "sites_and_saddles_in_PBEsol": {"terrace site": {"nearest_neighbours_A": "2 Pt at 2.35, 1 Pt at 2.36", "distance_beyond_the_edge's_row_A": -3.0, "height_over_the_edge's_row_A": 1.82, "most_displaced_atom_of_the_slab": "Pt, by 0.27 Å", "adatom's_Bader_charge_e": 1.33, "adatom's_Hirshfeld_moment_muB": 0.0, "change_in_the_work_function_eV": -1.01, "atoms_around_the_adatom_A": "Ta 0.00 0.00 0.00; Pt 1.54 -1.15 -1.36; Pt -1.54 -1.15 -1.35; Pt 0.00 1.39 -1.91; Pt 0.00 -3.38 -1.17; Pt 2.79 1.23 -1.94; Pt -2.79 1.23 -1.94; Pt 0.00 -0.85 -3.79"}, "saddle on the terrace": {"nearest_neighbours_A": "1 Pt at 2.33, 1 Pt at 2.34, 1 Pt at 2.50", "distance_beyond_the_edge's_row_A": -3.5, "height_over_the_edge's_row_A": 1.75, "most_displaced_atom_of_the_slab": "Pt, by 0.44 Å", "adatom's_Bader_charge_e": 1.36, "adatom's_Hirshfeld_moment_muB": 0.0, "change_in_the_work_function_eV": -0.9, "adatom's_rough_share_of_the_motion_along_the_path": 0.62, "atoms_around_the_adatom_A": "Ta 0.00 0.00 0.00; Pt 0.64 -1.87 -1.23; Pt -1.10 0.95 -1.83; Pt 1.83 0.73 -1.54; Pt -2.19 -1.46 -1.13; Pt 0.45 3.07 -2.23; Pt 3.33 -1.61 -1.32; Pt -0.90 -1.32 -3.62; Pt -0.96 -3.93 -1.01"}, "site at the brink": {"energy_over_the_terrace_site_eV": -0.177, "nearest_neighbours_A": "2 Pt at 2.36, 1 Pt at 2.37", "distance_beyond_the_edge's_row_A": -0.54, "height_over_the_edge's_row_A": 1.67, "most_displaced_atom_of_the_slab": "Pt, by 0.33 Å", "adatom's_Bader_charge_e": 1.29, "adatom's_Hirshfeld_moment_muB": 0.0, "change_in_the_work_function_eV": -0.99, "atoms_around_the_adatom_A": "Ta 0.00 0.00 0.00; Pt -1.57 -1.09 -1.39; Pt 1.57 -1.08 -1.39; Pt 0.01 1.52 -1.82; Pt -2.76 1.37 -1.83; Pt 2.77 1.37 -1.83; Pt 0.00 -0.82 -3.67"}, "saddle of the descent by a hop": {"energy_over_the_terrace_site_eV": 1.246, "nearest_neighbours_A": "2 Pt at 2.30", "distance_beyond_the_edge's_row_A": 0.95, "height_over_the_edge's_row_A": 1.54, "most_displaced_atom_of_the_slab": "Pt, by 0.28 Å", "adatom's_Bader_charge_e": 1.1, "adatom's_Hirshfeld_moment_muB": 0.52, "cell's_moment_muB": 0.53, "change_in_the_work_function_eV": -1.0, "adatom's_rough_share_of_the_motion_along_the_path": 0.93, "atoms_around_the_adatom_A": "Ta 0.00 0.00 0.00; Pt 1.60 0.50 -1.57; Pt -1.60 0.50 -1.57; Pt 0.00 2.80 -1.99; Pt 1.39 -1.68 -3.22; Pt 0.00 0.64 -3.84; Pt -1.39 -1.68 -3.22"}, "saddle of the descent by exchange": {"energy_over_the_terrace_site_eV": -0.149, "nearest_neighbours_A": "1 Pt at 2.33, 1 Pt at 2.36, 1 Pt at 2.44", "distance_beyond_the_edge's_row_A": -0.65, "height_over_the_edge's_row_A": 1.58, "most_displaced_atom_of_the_slab": "Pt, by 0.65 Å", "adatom's_Bader_charge_e": 1.33, "adatom's_Hirshfeld_moment_muB": 0.0, "change_in_the_work_function_eV": -0.93, "adatom's_rough_share_of_the_motion_along_the_path": 0.51, "atoms_around_the_adatom_A": "Ta 0.00 0.00 0.00; Pt -1.29 -1.46 -1.28; Pt 0.52 1.47 -1.77; Pt 1.84 -0.99 -1.27; Pt -2.21 1.21 -1.60; Pt 0.43 -0.92 -3.57; Pt 3.27 1.33 -1.75"}, "site at the step's foot": {"energy_over_the_terrace_site_eV": -1.766, "nearest_neighbours_A": "2 Pt at 2.47, 2 Pt at 2.55, 1 Pt at 2.61", "distance_beyond_the_edge's_row_A": 2.34, "height_over_the_edge's_row_A": -0.09, "most_displaced_atom_of_the_slab": "Pt, by 0.28 Å", "adatom's_Bader_charge_e": 1.51, "adatom's_Hirshfeld_moment_muB": 0.0, "change_in_the_work_function_eV": -0.49, "atoms_around_the_adatom_A": "Ta 0.00 0.00 0.00; Pt -1.48 -0.03 -1.97; Pt 1.48 -0.03 -1.97; Pt 1.40 2.11 -0.28; Pt -1.40 2.11 -0.28; Pt 0.00 -2.27 -1.29; Pt 0.00 2.37 -2.63; Pt 2.80 -2.36 -1.54; Pt -2.80 -2.36 -1.54"}, "saddle along the step's foot": {"energy_over_the_terrace_site_eV": -0.701, "nearest_neighbours_A": "1 Pt at 2.37, 2 Pt at 2.50, 1 Pt at 2.56", "distance_beyond_the_edge's_row_A": 3.02, "height_over_the_edge's_row_A": -0.23, "most_displaced_atom_of_the_slab": "Pt, by 0.48 Å", "adatom's_Bader_charge_e": 1.49, "adatom's_Hirshfeld_moment_muB": 0.0, "change_in_the_work_function_eV": -0.5, "adatom's_rough_share_of_the_motion_along_the_path": 0.57, "atoms_around_the_adatom_A": "Ta 0.00 0.00 0.00; Pt 0.00 0.72 -2.26; Pt -1.42 -1.60 -1.30; Pt 1.42 -1.59 -1.30; Pt 0.00 2.55 -0.25; Pt -2.81 0.68 -1.90; Pt 2.81 0.68 -1.90; Pt -2.77 2.88 -0.33; Pt 2.77 2.88 -0.33; Pt 0.00 -3.96 -1.10; Pt 0.00 -1.30 -3.99"}, "rearranged structure": {"energy_over_the_terrace_site_eV": -2.325, "nearest_neighbours_A": "1 Pt at 2.55, 1 Pt at 2.58, 1 Pt at 2.61, 1 Pt at 2.68, 1 Pt at 2.70, 1 Pt at 2.74, 1 Pt at 2.75, 1 Pt at 2.79", "distance_beyond_the_edge's_row_A": 0.16, "height_over_the_edge's_row_A": -0.04, "most_displaced_atom_of_the_slab": "Pt, by 2.69 Å, with its neighbours 1 Ta at 2.55, 1 Pt at 2.62, 1 Pt at 2.66, 1 Pt at 2.67 Å", "adatom's_Bader_charge_e": 1.66, "adatom's_Hirshfeld_moment_muB": 0.0, "change_in_the_work_function_eV": -0.25, "atoms_around_the_adatom_A": "Ta 0.00 0.00 0.00; Pt 1.33 -2.10 0.57; Pt 1.35 0.22 -2.18; Pt -1.40 0.23 -2.19; Pt -0.12 -2.12 -1.62; Pt 1.32 2.34 -0.28; Pt -1.36 2.36 -0.28; Pt -2.75 0.09 0.07; Pt 2.79 0.09 0.10; Pt -0.02 2.63 -2.69; Pt -2.83 -2.14 -1.50; Pt 2.82 -2.13 -1.64"}}, "clean_surface": {"work_function_eV": {"PBEsol": 5.7, "r²SCAN+rVV10": 5.69, "RPBE": 5.43}, "largest_Hirshfeld_moment_of_an_atom_muB": {"PBEsol": 0.0, "r²SCAN+rVV10": 0.25, "RPBE": 0.0}}, "free_atom": {"moment_muB": {"PBEsol": 3.0, "r²SCAN+rVV10": 3.0, "RPBE": 3.0}}, "notes_on_the_results": {"doubts": ["The search met a structure in which the atom has gone beneath the surface, or displaced or reacted with its atoms, and which is 0.56 eV lower in PBEsol, 0.60 eV lower in r²SCAN+rVV10 and 0.68 eV lower in RPBE. So any barriers are those of a metastable adatom. In PBEsol that structure is the exchange's end.", "For the site at the brink and saddle along the step's foot, the program warned in r²SCAN+rVV10 that it couldn't confirm the electronic state as the lowest.", "The clean slab is magnetic in r²SCAN+rVV10 (up to 0.25 μB on an atom), but not in PBEsol and RPBE. That magnetism may be an error of the functional, which its values then carry."]}, "run_times": ["r²SCAN+rVV10 relaxation of a bulk metal in the DFT code (1 atoms): 10 s on 8 vCPUs (AMD EPYC).", "r²SCAN+rVV10 relaxation of a clean slab (80 atoms): 2,640 s on 16 vCPUs (AMD EPYC).", "PBEsol relaxation of a bulk metal in the DFT code (1 atoms): 7 s on 8 vCPUs (AMD EPYC).", "PBEsol relaxation of a clean slab, 2 runs (80 atoms): 131 to 319 s each on 16 vCPUs (AMD EPYC).", "search for sites and paths on the learned potential PET-MAD-S v1.6.0 (81 atoms): 292 s on 8 vCPUs (Intel Xeon).", "PBEsol single points that steer the search in the DFT code, 6 runs (81 atoms): 179 to 491 s each on 16 vCPUs (AMD EPYC, Intel Xeon).", "search for sites and paths on the learned potential PET-OMAD-S v1.0.0, corrected to the DFT points so far, 12 runs (81 atoms): 101 to 742 s each on 8 vCPUs (AMD EPYC, Intel Xeon).", "PBEsol points that settle a minimum, and its search for lower states, in the DFT code, 5 runs (81 atoms): 459 to 1,063 s each on 16 vCPUs (AMD EPYC, Intel Xeon).", "PBEsol points that settle a saddle, and its search for lower states, in the DFT code, 4 runs (81 atoms): 680 to 1,223 s each on 16 vCPUs (AMD EPYC, Intel Xeon).", "PBEsol single point of a clean slab, with the search for lower states, in the DFT code (80 atoms): 296 s on 16 vCPUs (AMD EPYC).", "PBEsol states of a free atom in the DFT code (1 atoms): 16 s on 8 vCPUs (AMD EPYC).", "PBEsol single points for the adatom's vibrations in the DFT code, 6 runs (81 atoms): 256 to 518 s each on 16 vCPUs (AMD EPYC, Intel Xeon).", "r²SCAN+rVV10 single point of a clean slab, with the search for lower states, in the DFT code (80 atoms): 978 s on 16 vCPUs (AMD EPYC).", "r²SCAN+rVV10 states of a free atom in the DFT code (1 atoms): 64 s on 8 vCPUs (AMD EPYC).", "r²SCAN+rVV10 points that settle a minimum, and its search for lower states, in the DFT code, 5 runs (81 atoms): 1,733 to 8,405 s each on 16 vCPUs (AMD EPYC, Intel Xeon).", "r²SCAN+rVV10 points that settle a saddle, and its search for lower states, in the DFT code, 5 runs (81 atoms): 2,765 to 6,302 s each on 16 vCPUs (AMD EPYC, Intel Xeon).", "r²SCAN+rVV10 single points that steer the search in the DFT code, 2 runs (81 atoms): 644 to 1,864 s each on 16 vCPUs (AMD EPYC 9755, Intel Xeon 6975P-C).", "r²SCAN+rVV10 points that settle a saddle, and its search for lower states, in the DFT code (81 atoms): 273 s on one H100.", "RPBE relaxation of a bulk metal in the DFT code (1 atoms): 8 s on 8 vCPUs (AMD EPYC).", "RPBE relaxation of a clean slab, 2 runs (80 atoms): 104 to 449 s each on 16 vCPUs (AMD EPYC).", "RPBE single point of a clean slab, with the search for lower states, in the DFT code (80 atoms): 444 s on 16 vCPUs (AMD EPYC).", "RPBE states of a free atom in the DFT code (1 atoms): 17 s on 8 vCPUs (AMD EPYC).", "RPBE points that settle a minimum, and its search for lower states, in the DFT code, 3 runs (81 atoms): 558 to 662 s each on 16 vCPUs (AMD EPYC, Intel Xeon).", "RPBE points that settle a saddle, and its search for lower states, in the DFT code, 4 runs (81 atoms): 940 to 2,809 s each on 16 vCPUs (AMD EPYC, Intel Xeon).", "RPBE points that settle a minimum, and its search for lower states, in the DFT code, 2 runs (81 atoms): 42 to 44 s each on one H100.", "RPBE single points that steer the search in the DFT code, 2 runs (81 atoms): 11 to 14 s each on one H100."]}